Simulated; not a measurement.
{"formula": "Ta4Nb5Pd2", "space_group": "P-1", "property": "relaxed structure and formation energy", "method": {"name": "r²SCAN", "program": "dft", "known_error": "On alloys and other crystals with few anions or none in our tests, it missed measured formation enthalpies by 0.05 eV per atom and volumes by 1.5% on average. Its competing phases and elements may have used any of our builds. Put on one zero, their energies agreed within 0.13 meV per atom in nine of ten, but about one magnetic run in fifty ended in another state."}, "notes": ["A learned potential took the relaxation's first steps, and DFT finished it. No distortion of lower symmetry was looked for, except any that an order of spins or orbitals brings, so the crystal may be unstable against one.", "The values with spin–orbit coupling rest on a further run, with no atom moved. All the others leave it out.", "The hull is built from a list of measured and predicted phases of these elements, in the same method. Most of those were relaxed by a learned potential and then loosely by DFT, which in a few left the potential's cell as it was.", "In our tests the cohesive energies of 22 transition metals missed by 0.4 eV per atom on average, and a compound carries its elements' errors in proportion.", "The states at the Fermi level are averaged over about 0.1 eV.", "A label such as Ta1 counts that element's sites, in the structure's order.", "The formation energy is relative to bcc Ta, bcc Nb and fcc Pd (ferromagnetic in r²SCAN, unlike the real metal; the moments lower that metal by about 10 meV per Pd atom).", "Our list of phases has no other structure of this formula, so none was compared."], "structure": {"cell": {"a": 2.789, "b": 7.144, "c": 9.704, "alpha": 92.09, "beta": 95.64, "gamma": 97.22}, "sites": [["Ta", "2i", 0.1846, 0.6415, 0.9128], ["Ta", "2i", 0.2642, 0.4561, 0.3655], ["Nb", "1a", 0, 0, 0], ["Nb", "2i", 0.1032, 0.8207, 0.4583], ["Nb", "2i", 0.4416, 0.0942, 0.2683], ["Pd", "2i", 0.3712, 0.2781, 0.8153]], "relaxed_in": "r²SCAN", "before_relaxation": {"source": "a calculated one from the Alexandria database", "space_group": "P-1", "cell": {"a": 2.808, "b": 7.177, "c": 9.766, "alpha": 92.09, "beta": 95.68, "gamma": 97.22}, "sites": [["Ta", "2i", 0.1835, 0.6419, 0.9125], ["Ta", "2i", 0.2647, 0.4558, 0.3658], ["Nb", "1a", 0, 0, 0], ["Nb", "2i", 0.1031, 0.8206, 0.4582], ["Nb", "2i", 0.4425, 0.0941, 0.2688], ["Pd", "2i", 0.3713, 0.2784, 0.8153]]}}, "values": {"formation_energy_eV_per_atom": -0.078, "energy_above_hull_meV_per_atom": 79, "cohesive_energy_eV_per_atom": 6.64, "band_gap_eV": 0.0, "states_at_fermi_level_per_eV_per_atom": 0.84, "unenhanced_sommerfeld_coefficient_mJ_per_K2_per_mol_of_atoms": 1.97, "density_g_per_cm3": 12.21, "volume_Å3_per_atom": 17.33, "magnetic_order": "none", "formation_energy_with_spin_orbit_eV_per_atom": -0.078, "band_gap_with_spin_orbit_eV": 0.0, "states_at_fermi_level_with_spin_orbit_per_eV_per_atom": 0.84, "dimensions_of_bonding": 3, "is_polar": false, "nearest_neighbours_Å": {"Nb–Nb": 2.79, "Pd–Pd": 2.79, "Ta–Ta": 2.79}, "neighbours": {"Ta1": "6 Ta (4 at 2.79 to 2.89 and 2 at 3.26 to 3.33 Å), 4 Nb (2 at 2.79 to 2.80 and 2 at 3.19 to 3.23 Å) and 4 Pd (2 at 2.81 to 2.86 and 2 at 3.26 to 3.27 Å)", "Ta2": "6 Ta at 2.79 to 3.33 Å, 2 Pd at 2.80 and 3.21 Å and 6 Nb (3 at 2.82 to 2.84 and 3 at 3.24 to 3.31 Å)", "Nb1": "6 Nb (4 at 2.79 and 2 at 3.25 Å), 4 Ta (2 at 2.79 and 2 at 3.23 Å) and 4 Pd (2 at 2.89 and 2 at 3.28 Å)", "Nb2": "8 Nb at 2.79 to 3.34 Å, 4 Ta (2 at 2.82 to 2.83 and 2 at 3.24 to 3.31 Å) and 2 Pd at 2.87 and 3.25 Å", "Nb3": "8 Nb (5 at 2.79 to 2.87 and 3 at 3.25 to 3.34 Å), 4 Ta (2 at 2.80 to 2.84 and 2 at 3.19 to 3.28 Å) and 2 Pd at 2.88 and 3.29 Å", "Pd": "2 Pd at 2.79 Å, 6 Ta (3 at 2.80 to 2.86 and 3 at 3.21 to 3.27 Å) and 6 Nb (3 at 2.87 to 2.89 and 3 at 3.25 to 3.29 Å)"}, "lowest_mixture_of_other_formulas": [{"formula": "Ta4Nb4Pd", "space_group": "I4/mmm", "share_of_atoms": 0.564, "formation_energy_eV_per_atom": -0.109, "structure_is_by_analogy": true}, {"formula": "TaNbPd", "space_group": "P4/nmm", "share_of_atoms": 0.339, "formation_energy_eV_per_atom": -0.266, "structure_is_from": "Alexandria"}, {"formula": "Nb15Pd", "space_group": "Pm-3m", "share_of_atoms": 0.097, "formation_energy_eV_per_atom": -0.062, "structure_is_from": "our own calculations"}], "energy_above_that_mixture_meV_per_atom": 79}, "notes_on_the_results": {"notes": ["No lower state came from starting with parallel or opposed spins."]}, "run_times": {"relaxation_and_ground_state": ["The learned potential PET-MAD, first guess at the structure, which DFT may not use (11 atoms): 15 s on 4 vCPUs (AMD EPYC).", "r²SCAN single point (11 atoms, 56 k-points, spin-polarised): 20 s on 4 vCPUs (AMD EPYC).", "r²SCAN single point, 12 runs: from 8 s (11 atoms, 192 k-points, light settings) to 41 s (22 atoms, 96 k-points, spin-polarised, light settings) on 16 vCPUs, summing to 4.0 min.", "r²SCAN relaxation, 2 runs (11 atoms): 23 s (208 k-points, 7 steps) and 35 s (540 k-points, 6 steps) on 16 vCPUs (AMD EPYC).", "r²SCAN single point with band energies (11 atoms, 252 k-points, bands at 644 k-points): 33 s on 16 vCPUs (Intel Xeon).", "r²SCAN single point with density of states (11 atoms, 132 k-points, 1,056-point k-mesh for the density of states): 15 s on 16 vCPUs (AMD EPYC).", "r²SCAN+SOC single point with density of states (11 atoms, 132 k-points, 1,056-point k-mesh for the density of states): 53 s on 16 vCPUs (AMD EPYC).", "Together these used 1.8 vCPU-hours."]}}